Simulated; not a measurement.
{"formula": "SrRuF6", "space_group": "P-1", "property": "surface energy and band edges", "of": {"face": "(1 0 -1)", "termination": "F, with F at 0.36 Å and F at 1.15 Å beneath it as cut"}, "method": {"name": "r²SCAN on a slab, with HSE06 for the band edges that are marked so", "program": "dft", "known_error": "Magnets with a gap are untested, and on ten faces of other crystals ionisation energies were on average 0.8 eV too low in r²SCAN and 0.4 eV off in HSE06, and up to 1.7 and 1.1 too low."}, "notes": ["The slab was started in the crystal's magnetic order, and no other was tried at the face.", "The band edges are the crystal's own, and leave out the face's states in the gap.", "The moments are sizes, for each element's outermost atoms, however deep those lie. Each is within a sphere whose radius is about 0.4 of its atom's shortest bond, so a change in that bond at the face changes the value by that alone.", "The cut breaks 14.0 Sr–F (2.66 to 2.70 Å) bonds per nm², for the two new faces together.", "The slab's atoms weren't shaken in DFT, so any distortion that orders the orbitals at the face may have been missed. In our tests with a U on six faces whose ions have a choice of orbitals, shaking lowered two surface energies, by 12 and 23%.", "The slab is bare and stoichiometric. A learned potential (PET-OMat) chose its cut and starting positions, from which r²SCAN relaxed it, with its middle held. A reconstruction may have been missed.", "The remaining notes are on the crystal's structure and ground state.", "r²SCAN can choose the wrong magnetic order, or give one to a crystal that really has none."], "caution": "The crystal's structure or ground state is in some doubt; see the notes after the results.", "structure": {"cell": {"a": 4.637, "b": 4.672, "c": 4.894, "alpha": 97.51, "beta": 97.85, "gamma": 98.33}, "sites": [["Sr", "1a", 0, 0, 0], ["Ru", "1h", 0.5, 0.5, 0.5], ["F", "2i", 0.1634, 0.2628, 0.573], ["F", "2i", 0.2541, 0.5612, 0.1649], ["F", "2i", 0.4369, 0.8401, 0.7456]], "relaxed_in": "r²SCAN", "starting_structure": "a calculated one, made by putting other elements into a structure from the Materials Project or the Crystallography Open Database and relaxing it with the learned potential PET-OMat", "slab": {"atoms": 80, "thickness_A": 17.9, "surface_cell": {"a": 4.67, "b": 12.42, "gamma": 99.5}}}, "values": {"surface_energy_J_per_m2": 0.24, "ionisation_energy_eV": 6.92, "electron_affinity_eV": 6.21, "ionisation_energy_hse06_eV": 8.39, "electron_affinity_hse06_eV": 5.81, "gap_at_face_eV": 0.48, "filled_surface_states_above_valence_top_eV": 0.22, "tensile_surface_stress_averaged_over_directions_N_per_m": 0.7, "outer_atoms_move_out_from_slab_middle_A": {"F": -0.12}, "moment_within_spheres_of_topmost_atoms_μB": {"Ru": 1.13}, "their_moment_within_spheres_in_the_crystal_μB": {"Ru": 1.16}}, "ground_state": {"method": "r²SCAN", "program": "dft", "energy_above_hull_meV_per_atom": 0, "magnetic_order": "antiferromagnetic", "kind_of_order_is_decided_in_this_method": false}, "notes_on_the_results": {"notes": ["The remaining notes are on the crystal's structure and ground state.", "The crystal's relaxation began in space group R-3 with 8 atoms in the primitive cell, and didn't keep that symmetry.", "The magnetic order is undecided, since the lowest states are too close to rank with confidence.", "Without a U, the gap in r²SCAN of a compound with moments on an open d shell can be several times too narrow.", "The ground state leaves out spin–orbit coupling, which is strong on Ru, and can change or remove the moments, and with them the order and any gap."]}, "run_times": {"this_property": ["The learned potential PET-OMat, first guess at the structure, which DFT may not use (16 atoms): 9 s on 4 vCPUs (Intel Xeon).", "The learned potential PET-OMat, screening and relaxations of candidate slabs, 4 runs: from 2.9 min (at most 96 atoms, 1 face) to 9.2 min (at most 96 atoms, 16 faces) on 16 vCPUs (AMD EPYC), summing to 23 min.", "r²SCAN relaxation in a fixed cell, 6 runs (spin-polarised, cell with vacuum): from 80 s (48 atoms, 12 k-points, 8 steps) to 3.3 min (80 atoms, 10 k-points, 6 steps) on 16 vCPUs (AMD EPYC), summing to 16 min.", "r²SCAN single point, 12 runs (spin-polarised): from 16 s (16 atoms, 180 k-points) to 3.1 min (80 atoms, 20 k-points, cell with vacuum) on 16 vCPUs (AMD EPYC), summing to 17 min.", "r²SCAN single point with band energies, 5 runs (spin-polarised): from 10 s (16 atoms, 50 k-points, bands at 1 k-point) to 4.3 min (80 atoms, 18 k-points, bands at 22 k-points, cell with vacuum) on 16 vCPUs (AMD EPYC), summing to 13 min.", "HSE06 single point with band energies (16 atoms, 50 k-points, bands at 2 k-points, spin-polarised): 51 s on 16 vCPUs (AMD EPYC).", "HSE06 single point, 3 runs (48 atoms, spin-polarised, cell with vacuum): from 5.2 min (6 k-points) to 6.8 min (8 k-points) on 16 vCPUs (AMD EPYC), summing to 18 min.", "Together these used 23 vCPU-hours.", "These runs were for 3 cuts of its faces together."]}}